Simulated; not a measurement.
{"formula": "ScIn2Al", "space_group": "P4/mmm", "property": "orbital make-up of the electronic states", "method": {"name": "r²SCAN, with Löwdin's projections of the states", "program": "our DFT code", "known_error": "In our tests on 61 crystals, our DFT code and VASP agreed within 0.05 eV on a centre and 1 point on a share nine times in ten, but another choice of orbitals often changes a share by 10 to 60% of itself, and typically moves a centre by 0.1 eV, or by 0.3 for an early metal's d and 0.7 for a metal's p."}, "notes": ["Our DFT code projects the states on free atoms' orbitals, made orthogonal by Löwdin's method, and our own script averages over energy, so counts and shares are approximate.", "A shell's centre is the mean energy of the middle 80% of its filled states, over all its element's atoms, and its marks are the means around their 10% and 90% points. Its count includes its share of the bonds, so a formally empty shell has one too.", "Energies are from the Fermi level, and states are counted down to −17 eV. A shell may have gaps between its marks, so its centre is a mean and needn't be a level. Weight in a distant band can pull a mark far out, and the centre too.", "Densities of states are of both spins, and are converged to about 5%, except beside narrow peaks and in dips. Those at the Fermi level are averaged over about 0.1 eV, so beside a steep edge they take in its tail.", "The rest of the states lies in shells that aren't named, such as most elements' outer s, or in no orbital, as between the atoms. Most metals' empty p shells aren't projected on, so their neighbours' counts and shares take in part of that weight.", "The d shell of Sc is wide enough to take in part of the neighbours' states, so its weight in the filled states and at the Fermi level can be too high.", "These states are calculated without spin–orbit coupling, which would split In 5p."], "values": {"filled_shells": {"Sc 3d": {"electrons_per_atom": 2.1, "centre_eV": -1.93, "lower_mark_eV": -5.3, "upper_mark_eV": -0.3}, "In 5s": {"electrons_per_atom": 1.1, "centre_eV": -6.13, "lower_mark_eV": -9.4, "upper_mark_eV": -2.2}, "In 5p": {"electrons_per_atom": 2.2, "centre_eV": -3.73, "lower_mark_eV": -7.9, "upper_mark_eV": -1.0}, "Al 3p": {"electrons_per_atom": 2.1, "centre_eV": -3.58, "lower_mark_eV": -8.1, "upper_mark_eV": -0.9}}, "states_at_the_fermi_level_per_eV_per_atom": 0.43, "mean_states_per_eV_per_atom_in_ranges_from_the_fermi_level": {"−1.5 to 0 eV": 0.38, "−0.3 to 0 eV": 0.37, "0 to 0.3 eV": 0.4, "0 to 1.5 eV": 0.53}, "shares_at_the_fermi_level_percent": {"Sc 3d": 39, "In 5p": 25, "Al 3p": 13, "In 5s": 11, "the rest": 12}, "states_at_the_fermi_level_per_eV_per_atom_of_its_element": {"Sc 3d": 0.66, "In 5s": 0.097, "In 5p": 0.21, "Al 3p": 0.23}}, "structure": {"cell": {"a": 4.354, "c": 4.358}, "sites": [["Sc", "1a", 0, 0, 0], ["In", "2e", 0, 0.5, 0.5], ["Al", "1c", 0.5, 0.5, 0]], "relaxed_in": "r²SCAN", "starting_structure": "a calculated one from the Alexandria database"}, "ground_state": {"method": "r²SCAN", "program": "our DFT code", "energy_above_hull_meV_per_atom": 57, "magnetic_order": "none"}, "notes_on_the_results": {"notes": ["Within 1.5 eV of the Fermi level the density of states, per eV and atom and averaged over about 0.1 eV, is highest (0.85) at the upper end of that range. Within 1.5 eV of the Fermi level it is lowest (0.30) at −0.55 eV."]}, "run_times": {"this_property": ["Our DFT code, r²SCAN single point with density of states (4 atoms, 8×8×8 k-mesh, 15×15×15 k-mesh for the density of states): 14 s on 4 vCPUs (AMD EPYC)."]}}